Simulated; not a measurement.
{"formula": "CaCoF4", "space_group": "I4/mcm", "property": "relaxed structure and formation energy", "method": {"name": "r²SCAN+U (U = 2.3 eV on Co)", "program": "dft", "known_error": "On oxides and halides with a U in our tests, it missed measured formation enthalpies by 0.03 eV per atom and volumes by 1% on average. Its competing phases and elements may have used any of our builds. Put on one zero, their energies agreed within 0.13 meV per atom in nine of ten, but about one magnetic run in fifty ended in another state."}, "notes": ["A learned potential took the relaxation's first steps, and DFT finished it. No distortion of lower symmetry was looked for, except any that an order of spins or orbitals brings, so the crystal may be unstable against one.", "The hull is built from a list of measured and predicted phases of these elements, in the same method. Most of those were relaxed by a learned potential and then loosely by DFT, which in a few left the potential's cell as it was.", "The energies of the metals with a U, and of O₂, F₂ and Cl₂, each have a shift that is fitted to measured formation enthalpies.", "In our tests on fluorides of Cr and Co, the method favoured the metal's higher valence by about 0.2 eV per metal atom, which bears on the energy above the hull.", "The formation energy is relative to fcc Ca, Co's fitted energy and F₂'s fitted energy.", "In our tests on five chlorides and bromides, the gap in r²SCAN with a U was up to 1.5 eV too narrow. We have tested no fluoride, whose gap may be several eV too narrow.", "r²SCAN+U can choose the wrong magnetic order, or give one to a crystal that really has none."], "caution": "Some of these results are doubtful; see the notes after them.", "values": {"formation_energy_eV_per_atom": -3.265, "energy_above_hull_meV_per_atom": 46, "band_gap_eV": 4.24, "gap_is_direct": false, "least_direct_gap_eV": 4.26, "density_g_per_cm3": 3.92, "volume_Å3_per_atom": 12.34, "magnetic_order": "antiferromagnetic", "kind_of_order_is_decided_in_this_method": true, "net_moment_μB_per_formula_unit": 0.0, "dimensions_of_bonding": 3, "is_polar": false, "nearest_neighbours_Å": {"Co–F": 2.0, "Ca–F": 2.33}, "neighbours": {"Ca": "8 F at 2.33 Å", "Co": "8 F (4 at 2.00 and 4 at 2.57 Å)", "F": "2 Co at 2.00 and 2.57 Å and 2 Ca at 2.33 Å"}, "shortest_distances_of_other_pairs_Å": {"Ca–Co": 3.73, "Ca–Ca": 3.76, "Co–Co": 3.76}, "lowest_mixture_of_other_formulas": [{"formula": "CaF2", "space_group": "Fm-3m", "share_of_atoms": 0.5, "formation_energy_eV_per_atom": -4.259, "structure_is_from": "the Materials Project"}, {"formula": "CoF2", "space_group": "P4_2/mnm", "share_of_atoms": 0.5, "formation_energy_eV_per_atom": -2.363, "structure_is_from": "the Materials Project"}], "energy_above_that_mixture_meV_per_atom": 46}, "structure": {"cell": {"a": 5.312, "c": 10.499}, "sites": [["Ca", "4a", 0, 0, 0.25], ["Co", "4d", 0, 0.5, 0], ["F", "16l", 0.2037, 0.7037, 0.1232]], "relaxed_in": "r²SCAN+U (U = 2.3 eV on Co)", "before_relaxation": {"source": "a calculated one from the Alexandria database", "space_group": "I4/mcm", "cell": {"a": 5.42, "c": 10.615}, "sites": [["Ca", "4a", 0, 0, 0.25], ["Co", "4d", 0, 0.5, 0], ["F", "16l", 0.1957, 0.6957, 0.1251]]}}, "notes_on_the_results": {"notes": ["In a separate calculation of its elastic constants at 0 K, a strain lowered the structure's energy, so it came out mechanically unstable. These values are for it undistorted.", "Through its 8 F, Ca shares edges with 4 Ca and 8 Co. Through its 8 F, Co shares edges with 8 Ca and 4 Co.", "Another structure of this formula, one from Alexandria in space group I4_1/a, lies 21 meV per atom below the crystal. That structure has a formation energy of −3.286 eV per atom and 12.6 Å³ per atom, and is listed with 12 atoms in its primitive cell. On its own mesh of k-points, that structure's gap is 4.7 eV in r²SCAN+U (a full calculation may find another magnetic order, and a gap that differs by about 1 eV).", "Occupations of the d shells' natural orbitals, out of 1 for each spin, with U = 2.3 eV on Co: Co, majority 1.00 × 4, 0.99 and minority 1.00 × 2, 0.11, 0.05, 0.03.", "The electrons with a U may settle in several states, and this is the lowest that a search found in this cell.", "The band gap is indirect, from the zone-boundary point k = (0, 0, 1) to Γ. The least direct gap lies at Γ. Here k is in the reciprocal axes of the conventional cell."]}, "run_times": {"relaxation_and_ground_state": ["The learned potential PET-OMat, first guess at the structure, which DFT may not use (12 atoms): 22 s on 4 vCPUs (AMD EPYC).", "r²SCAN+U single point, 17 runs: from 5 s (12 atoms, 75 k-points, light settings) to 26 s (24 atoms, 54 k-points, spin-polarised, light settings) on 4 vCPUs (AMD EPYC), summing to 3.8 min.", "r²SCAN+U single point (24 atoms, 64 k-points, spin-polarised, light settings): 14 s on 16 vCPUs (AMD EPYC).", "r²SCAN+U search for the lowest filling of the orbitals, 2 runs (12 atoms, 16 k-points, spin-polarised, light settings): 8 s to 2.9 min each on 4 vCPUs (AMD EPYC).", "r²SCAN+U relaxation (12 atoms, 75 k-points, spin-polarised, 6 steps): 18 s on 4 vCPUs (AMD EPYC).", "r²SCAN+U single point with band energies (12 atoms, 245 k-points, bands at 102 k-points, spin-polarised): 13 s on 16 vCPUs (AMD EPYC).", "r²SCAN+U single point with band energies (12 atoms, 245 k-points, bands at 10 k-points, spin-polarised): 18 s on 4 vCPUs (AMD EPYC).", "Together these used 38 vCPU-minutes."]}}